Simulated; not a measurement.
{"formula": "Mn3Co", "space_group": "P4/mmm", "property": "magnetic ground state among collinear orders", "method": {"name": "r²SCAN", "program": "dft", "known_error": "On metals of V to Ni other than oxides and halides in our tests, it told rightly whether a magnet has a net moment or is an antiferromagnet in 82 of 96, made strong magnets' net moments 14% too large on average, and gave moments to 13 of 22 that have no magnetic order. Its competing phases and elements may have used any of our builds. Put on one zero, their energies agreed within 0.13 meV per atom in nine of ten, but about one magnetic run in fifty ended in another state."}, "notes": ["The moments are spins alone, and a site's is that within a sphere whose radius is about 0.4 of its atom's shortest bond.", "A label such as Mn1 counts that element's sites, in the structure's order.", "The polarisation is averaged over about 0.1 eV.", "Moments that are too large can reverse the polarisation's sign, as they do in iron.", "r²SCAN puts the magnetic metals Cr, Fe and Co too low in energy beside many of their compounds, so one that has been made can seem unstable, most of all where that element is among its competing phases.", "In our tests r²SCAN made most magnetic metals' net moments too large, a few by over half. A weak moment can be several times too large, and even a large one may not be real.", "r²SCAN's large moments on Mn made several metals' volumes over 5% too large in our tests."], "caution": "Some of these results are doubtful; see the notes after them.", "values": {"magnetic_order": "ferrimagnetic", "kind_of_order_is_decided_in_this_method": true, "net_moment_μB_per_formula_unit": 4.71, "magnetisation_T": 1.06, "site_moments_μB": {"Mn1": -3.57, "Mn2": 3.44, "Co": 1.56}, "spin_polarisation_at_fermi_level_percent": 6, "list_of_orders": [{"order": "the ground state's order (spins opposed in all of the Mn1–Mn2 pairs at 2.57 Å and all of the Co–Mn1 pairs at 2.86 Å)", "energy_meV_per_magnetic_atom": -237}, {"order": "spins opposed in half of the Mn1–Mn2 pairs at 2.57 Å and none of the Co–Mn1 pairs at 2.86 Å (1.0 μB on Co)", "energy_meV_per_magnetic_atom": -55}, {"order": "spins opposed in half of the Mn1–Mn2 pairs at 2.57 Å and all of the Co–Mn1 pairs at 2.86 Å", "energy_meV_per_magnetic_atom": -45}, {"order": "parallel spins", "energy_meV_per_magnetic_atom": 0}]}, "structure": {"cell": {"a": 4.049, "c": 3.153}, "sites": [["Mn", "1a", 0, 0, 0], ["Mn", "2e", 0, 0.5, 0.5], ["Co", "1c", 0.5, 0.5, 0]], "relaxed_in": "r²SCAN", "starting_structure": "a calculated one from the Alexandria database"}, "ground_state": {"method": "r²SCAN", "program": "dft", "energy_above_hull_meV_per_atom": 73}, "notes_on_the_results": {"notes": ["By their coarse meshes of k-points, the list's energies can be several meV off.", "The crystal's relaxation moved far from the starting structure.", "The crystal's relaxation began in space group Pmm2 with 4 atoms in the primitive cell, and ended within 0.03 Å of the higher symmetry of space group P4/mmm.", "Another structure of this formula, one from the Materials Project in space group Cmcm, lies 9 meV per atom below the crystal.", "Spins are opposed in all of the Mn1–Mn2 pairs at 2.57 Å and in all of the Co–Mn1 pairs at 2.86 Å.", "This is the lowest state found from 45 collinear starts. The list's distances and energies, per Mn or Co atom, are from rougher runs with fewer k-points, on one structure close to the final one. With the two compared states relaxed and with the full k-points, this state lies 191 meV per Mn or Co atom below the state that parallel spins led to. Some spins of a parallel start turned over by themselves, so there is no relaxed parallel state to compare with."]}}